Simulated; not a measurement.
{"formula": "Ti2FeGa2", "space_group": "I4_1/amd", "property": "magnetocrystalline anisotropy and orbital moments", "method": {"name": "r²SCAN with spin–orbit coupling, in the projected form, by second variation, summed by tetrahedra, without the spins' canting", "program": "dft", "known_error": "On 20 ferromagnetic metals in our tests, given their measured structures and orders, it had the measured easy direction for 16 and the anisotropy constant within a factor of two for 10, but another order can reverse its sign. r²SCAN has no unique form for spins that can tilt. On 60 random magnets with small cells, in the DFT code but with smearing, older PAW data and coarser k-meshes, the spin–orbit part in its multicollinear form, which we trust less, differed from the projected form's by a median of 21%, and had the other sign for 6."}, "notes": ["The anisotropy is for 0 K, and includes the dipolar energy. We haven't tested the orbital moments against measurements.", "The remaining notes are on the crystal's structure and ground state.", "r²SCAN puts the magnetic metals Cr, Fe and Co too low in energy beside many of their compounds, so one that has been made can seem unstable, most of all where that element is among its competing phases."], "caution": "The crystal's structure or ground state is in some doubt; see the notes after the results.", "values": {"anisotropy_constant_MJ_per_m3": -0.0087, "anisotropy_energy_meV_per_magnetic_atom": -0.0041, "easy_plane_at_right_angles_to": "c", "direction_is_clear_of_the_k_point_error": false, "orbital_moments_μB": {"spins along c": {"Ti": -0.006, "Fe": 0.019}, "spins along a": {"Ti": -0.007, "Fe": 0.019}}}, "structure": {"origin_choice": 2, "cell": {"a": 4.084, "c": 18.213}, "sites": [["Ti", "8e", 0, 0.25, 0.0543], ["Fe", "4a", 0, 0.75, 0.125], ["Ga", "8e", 0, 0.25, 0.2007]], "relaxed_in": "r²SCAN", "starting_structure": "a calculated one from the Alexandria database"}, "ground_state": {"method": "r²SCAN", "program": "dft", "energy_above_hull_meV_per_atom": 75, "magnetic_order": "ferrimagnetic", "kind_of_order_is_decided_in_this_method": false}, "notes_on_the_results": {"notes": ["Spin–orbit coupling is added to the collinear state by second variation. In r²SCAN the spin moments within atomic spheres are Ti −0.27, Fe 0.79 μB.", "The spins come out lying in the plane at right angles to c. Along c they cost 0.0041 meV per magnetic atom more, so K = −0.0087 MJ/m³, to within about 0.0051 from the k-points and how they are summed. K is too near its error, so which direction is easier isn't settled.", "In meV per magnetic atom, the energy along a less that along c is made of −0.0039 from spin–orbit coupling in second variation with smearing, +0.0009 from removing the smearing and −0.0012 from the dipolar fields between the atoms (without a sample's shape). Half the change in each element's spin–orbit energy is Ti +0.0000, Fe −0.0043, Ga +0.0006. That splits what two elements cause together equally between them, and would add up to the first part if second order were exact.", "Orbital moments are means over a site's atoms, projected on orthogonalised (Löwdin) atomic orbitals, in second variation, and positive where parallel to the atom's spin.", "The dipolar part is summed over the spin density of the run without spin–orbit coupling. It leaves out each atom's field on itself, taking an atom to be all the points that lie nearest to it. With touching spheres as the atoms, it would be −0.0008 meV per magnetic atom, in place of −0.0012.", "In its projected form, r²SCAN sees the spin density only along the direction that is being tested, so a tilt of the spins away from that direction has no exchange field. Symmetry lets the spins cant when they lie along some of these directions. The projected form leaves out the energy of that canting, which can exceed the whole anisotropy, and reverse its sign.", "The moments in this calculation differ from the ground state's by up to 0.11 μB, so it may be in another electronic state, with another anisotropy.", "The finest k-mesh has 1,944 points. The directions' energies are summed on it by tetrahedra, which have no smearing but converge more slowly with the k-mesh. The density, the spin and orbital moments and the elements' shares have a Gaussian smearing of 0.1 eV. The PAW data and the cutoff, of 561 eV, are the defaults of the DFT code.", "The remaining notes are on the crystal's structure and ground state.", "The magnetic order is undecided, since the lowest states are too close to rank with confidence. DFT often gives a metal weak moments that the real one lacks, so this one's may not be real."]}, "run_times": {"this_property": ["r²SCAN single point (10 atoms, 243 k-points, spin-polarised): 20 s on 4 vCPUs (Intel Xeon).", "NumPy and SciPy, dipolar sum over the spin density: 4 s on 4 vCPUs (Intel Xeon).", "r²SCAN single point with force-theorem magnetic anisotropy, continued from the converged state (10 atoms, 243 k-points, 1,944-point k-mesh for the non-self-consistent bands, spin-polarised): 1.9 min on 4 vCPUs (Intel Xeon).", "Together these used 9.1 vCPU-minutes."]}}